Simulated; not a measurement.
{"formula": "C10H13NO", "space_group": "P2_1", "property": "electric field gradients and quadrupole couplings", "method": {"name": "r²SCAN+rVV10", "program": "dft", "known_error": "In our tests on 74 crystals, 83 quadrupole couplings of various elements lay typically 10% from the measured ones, and within 25% four times in five, though small ones can be far off."}, "notes": ["The gradients are for atoms at rest. Vzz is the tensor's principal value of largest size. A coupling is the size of eQVzz/h, for the isotope's tabulated quadrupole moment Q (Stone, IAEA, INDC(NDS)-0833, 2021). A site's number counts its element's sites in the structure's order.", "Our tests had no ²H, and no ¹⁴N in a molecule. Where water or a CH₃, NH₃ or NH₄ group turns, a measured coupling is an average, and can be far smaller.", "The remaining notes are on the crystal's structure and ground state.", "In a crystal of molecules, the gap in r²SCAN+rVV10 was typically 35 to 45% narrower than by G₀W₀ in our tests."], "structure": {"cell": {"a": 4.968, "b": 9.931, "c": 9.386, "beta": 105.72}, "sites": [["C", "2a", 0.0309, 0, 0.0855], ["C", "2a", 0.1196, 0.9005, 0.1919], ["C", "2a", 0.1345, 0.0036, 0.9621], ["C", "2a", 0.185, 0.4327, 0.4412], ["C", "2a", 0.2893, 0.6177, 0.6338], ["C", "2a", 0.3168, 0.8053, 0.1763], ["C", "2a", 0.3294, 0.9085, 0.9454], ["C", "2a", 0.3438, 0.5632, 0.4925], ["C", "2a", 0.4221, 0.8104, 0.0526], ["C", "2a", 0.4307, 0.7014, 0.2914], ["H", "2a", 0.0402, 0.9506, 0.5846], ["H", "2a", 0.0402, 0.8989, 0.2887], ["H", "2a", 0.0665, 0.0808, 0.8788], ["H", "2a", 0.0665, 0.6384, 0.6169], ["H", "2a", 0.1185, 0.5752, 0.9013], ["H", "2a", 0.0591, 0.6906, 0.3453], ["H", "2a", 0.2413, 0.3556, 0.5269], ["H", "2a", 0.2312, 0.3943, 0.3413], ["H", "2a", 0.3561, 0.5445, 0.7231], ["H", "2a", 0.4047, 0.711, 0.6681], ["H", "2a", 0.4109, 0.9133, 0.8494], ["H", "2a", 0.4225, 0.2372, 0.9573], ["H", "2a", 0.4323, 0.0462, 0.4897], ["O", "2a", 0.3308, 0.1546, 0.6923], ["N", "2a", 0.2652, 0.6646, 0.3762]], "relaxed_in": "r²SCAN+rVV10", "starting_structure": "a measured one from the Crystallography Open Database"}, "values": {"sites": {"C1": {"Vzz_1e21_V_per_m2": 3.05, "asymmetry": 0.1}, "C2": {"Vzz_1e21_V_per_m2": 2.95, "asymmetry": 0.16}, "C3": {"Vzz_1e21_V_per_m2": 3.38, "asymmetry": 0.04}, "C4": {"Vzz_1e21_V_per_m2": 0.67, "asymmetry": 0.37}, "C5": {"Vzz_1e21_V_per_m2": 0.58, "asymmetry": 0.27}, "C6": {"Vzz_1e21_V_per_m2": 2.29, "asymmetry": 0.54}, "C7": {"Vzz_1e21_V_per_m2": 3.1, "asymmetry": 0.1}, "C8": {"Vzz_1e21_V_per_m2": 2.94, "asymmetry": 0.38}, "C9": {"Vzz_1e21_V_per_m2": 3.24, "asymmetry": 0.12}, "C10": {"Vzz_1e21_V_per_m2": 3.4, "asymmetry": 0.39}, "H1": {"Vzz_1e21_V_per_m2": 2.74, "asymmetry": 0.03, "isotope": "2H", "quadrupole_coupling_size_MHz": 0.19, "highest_NQR_line_MHz": 0.143}, "H2": {"Vzz_1e21_V_per_m2": 2.87, "asymmetry": 0.07, "isotope": "2H", "quadrupole_coupling_size_MHz": 0.198, "highest_NQR_line_MHz": 0.152}, "H3": {"Vzz_1e21_V_per_m2": 2.9, "asymmetry": 0.04, "isotope": "2H", "quadrupole_coupling_size_MHz": 0.2, "highest_NQR_line_MHz": 0.152}, "H4": {"Vzz_1e21_V_per_m2": 2.77, "asymmetry": 0.02, "isotope": "2H", "quadrupole_coupling_size_MHz": 0.191, "highest_NQR_line_MHz": 0.144}, "H5": {"Vzz_1e21_V_per_m2": 2.88, "asymmetry": 0.06, "isotope": "2H", "quadrupole_coupling_size_MHz": 0.199, "highest_NQR_line_MHz": 0.152}, "H6": {"Vzz_1e21_V_per_m2": 3.16, "asymmetry": 0.19, "isotope": "2H", "quadrupole_coupling_size_MHz": 0.218, "highest_NQR_line_MHz": 0.174}, "H7": {"Vzz_1e21_V_per_m2": 2.81, "asymmetry": 0.02, "isotope": "2H", "quadrupole_coupling_size_MHz": 0.194, "highest_NQR_line_MHz": 0.147}, "H8": {"Vzz_1e21_V_per_m2": 2.81, "asymmetry": 0.03, "isotope": "2H", "quadrupole_coupling_size_MHz": 0.194, "highest_NQR_line_MHz": 0.147}, "H9": {"Vzz_1e21_V_per_m2": 2.79, "asymmetry": 0.03, "isotope": "2H", "quadrupole_coupling_size_MHz": 0.193, "highest_NQR_line_MHz": 0.146}, "H10": {"Vzz_1e21_V_per_m2": 2.83, "asymmetry": 0.03, "isotope": "2H", "quadrupole_coupling_size_MHz": 0.195, "highest_NQR_line_MHz": 0.148}, "H11": {"Vzz_1e21_V_per_m2": 2.89, "asymmetry": 0.05, "isotope": "2H", "quadrupole_coupling_size_MHz": 0.2, "highest_NQR_line_MHz": 0.152}, "H12": {"Vzz_1e21_V_per_m2": 2.87, "asymmetry": 0.05, "isotope": "2H", "quadrupole_coupling_size_MHz": 0.199, "highest_NQR_line_MHz": 0.151}, "H13": {"Vzz_1e21_V_per_m2": 2.68, "asymmetry": 0.03, "isotope": "2H", "quadrupole_coupling_size_MHz": 0.186, "highest_NQR_line_MHz": 0.141}, "O": {"Vzz_1e21_V_per_m2": -14.3, "asymmetry": 0.44, "isotope": "17O", "quadrupole_coupling_size_MHz": 8.82, "highest_NQR_line_MHz": 2.56}, "N": {"Vzz_1e21_V_per_m2": -6.92, "asymmetry": 0.28, "Vzz_axis": "at 86° to the line to its nearest atom, an H", "isotope": "14N", "quadrupole_coupling_size_MHz": 3.42, "highest_NQR_line_MHz": 2.81}}}, "ground_state": {"method": "r²SCAN+rVV10", "program": "dft", "energy_above_hull_meV_per_atom": 112, "magnetic_order": "none"}, "notes_on_the_results": {"notes": ["By Löwdin's projections, N's p orbital along the axis of Vzz holds 1.59 electrons, and the two across it 1.24 each on average. These counts move charge from anions to cations, so they compare only between sites with like neighbours, and to about 0.03 electron. In our tests such counts followed large changes of a gradient, but not always those of about 10%.", "The remaining notes are on the crystal's structure and ground state.", "Its volume ends 6% smaller than in the measured structure from which it began. The calculation leaves out thermal and zero-point expansion."]}, "run_times": {"this_property": ["r²SCAN+rVV10 single point with electric field gradients (50 atoms, 96 k-points): 40 s on 16 vCPUs (Intel Xeon).", "r²SCAN+rVV10 single point (50 atoms, 96 k-points): 47 s on 16 vCPUs (Intel Xeon).", "Together these used 23 vCPU-minutes."]}}